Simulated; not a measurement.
{"formula": "NiCoS4", "space_group": "P2/m", "property": "Bader charges", "method": {"name": "r²SCAN+rVV10, with Bader's analysis of the density", "program": "our DFT code", "known_error": "In our tests on over 100 crystals, our DFT code's and VASP's mean charges of an element differed by 0.01 e in the median, and by about 0.3 e at most, in perchlorates, where our DFT code's match a calculation with all the electrons."}, "notes": ["A Bader charge is not an oxidation state: in a salt it's usually smaller, and in an alloy it also counts how the atoms share the space.", "Our own script averages the atoms' charges, and gives any maximum of the density on a bond between two like atoms of a non-metal or metalloid to those atoms.", "Electrons between the atoms, as in an electride, count as an atom's unless the density has a maximum there."], "caution": "The crystal's structure or ground state is in some doubt; see the notes after the results.", "structure": {"cell": {"a": 4.69, "b": 3.342, "c": 5.782, "beta": 91.07}, "sites": [["Ni", "1a", 0, 0, 0], ["Co", "1f", 0, 0.5, 0.5], ["S", "2m", 0.2463, 0, 0.3425], ["S", "2n", 0.2392, 0.5, 0.8342]], "relaxed_in": "r²SCAN+rVV10", "starting_structure": "a guess, made by putting other elements into another crystal's structure, and relaxing or resizing it with learned potentials"}, "values": {"mean_charges_e": {"Ni": 0.71, "Co": 0.77, "S": -0.37}, "mean_basin_volumes_Å3": {"Ni": 9.2, "Co": 8.9, "S": 18.1}}, "ground_state": {"method": "r²SCAN+rVV10", "program": "our DFT code", "energy_above_hull_meV_per_atom": 97, "magnetic_order": "none"}, "notes_on_the_results": {"notes": ["The remaining notes are on the crystal's structure and ground state.", "Another structure of this formula, one from the Materials Project in space group P2_1/c, lies 90 meV per atom below the crystal."]}, "run_times": {"this_property": ["Our DFT code, r²SCAN+rVV10 single point with Bader charges (6 atoms, 960 k-points): 12 s on 16 vCPUs (AMD EPYC)."]}}